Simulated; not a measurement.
{"formula": "MnFeAlB2", "space_group": "Amm2", "property": "relaxed structure and formation energy", "method": {"name": "r²SCAN", "program": "dft", "known_error": "On magnetic metals in our tests, it missed measured formation enthalpies by 0.08 eV per atom and volumes by 2% on average. Its competing phases and elements may have used any of our builds. Put on one zero, their energies agreed within 0.13 meV per atom in nine of ten, but about one magnetic run in fifty ended in another state."}, "notes": ["A learned potential took the relaxation's first steps, and DFT finished it. No distortion of lower symmetry was looked for, except any that an order of spins or orbitals brings, so the crystal may be unstable against one.", "The hull is built from a list of measured and predicted phases of these elements, in the same method. Most of those were relaxed by a learned potential and then loosely by DFT, which in a few left the potential's cell as it was.", "In our tests the cohesive energies of 22 transition metals missed by 0.4 eV per atom on average, and a compound carries its elements' errors in proportion.", "The states at the Fermi level are averaged over about 0.1 eV.", "A label such as B1 counts that element's sites, in the structure's order.", "Our list of phases has no other structure of this formula, so none was compared.", "r²SCAN puts the magnetic metals Cr, Fe and Co too low in energy beside many of their compounds, so one that has been made can seem unstable, most of all where that element is among its competing phases. In our tests, the formation energies of CoSb, Co₂P, Zr₂Co, HfCo₂, FeGe, FeSi and Cr₃Si lay about 0.1 to 0.2 eV per atom above measured ones, but those of Pt's alloys with Cr or Fe (CrPt₃, FePt, FePt₃ and Fe₃Pt) lay about as far below.", "r²SCAN can give a metal moments that are too large, or that the real one lacks, and can choose the wrong order."], "values": {"formation_energy_eV_per_atom": -0.356, "energy_above_hull_meV_per_atom": 3, "cohesive_energy_eV_per_atom": 5.13, "band_gap_eV": 0.0, "states_at_fermi_level_per_eV_per_atom": 0.24, "unenhanced_sommerfeld_coefficient_mJ_per_K2_per_mol_of_atoms": 0.57, "density_g_per_cm3": 5.76, "volume_Å3_per_atom": 9.19, "magnetic_order": "antiferromagnetic", "kind_of_order_is_decided_in_this_method": true, "net_moment_μB_per_formula_unit": 0.0, "dimensions_of_bonding": 3, "is_polar": true, "nearest_neighbours_Å": {"B–B": 1.75, "Mn–B": 2.14, "Fe–B": 2.15, "Al–B": 2.29}, "neighbours": {"Mn": "6 B (4 at 2.14 and 2 at 2.15 Å), 4 Al at 2.61 Å, 2 Fe at 2.72 Å and 4 Mn (2 at 2.84 and 2 at 2.92 Å)", "Fe": "6 B (4 at 2.15 and 2 at 2.17 Å), 4 Al at 2.60 Å, 2 Mn at 2.72 Å and 4 Fe (2 at 2.84 and 2 at 2.92 Å)", "Al": "2 B at 2.29 Å (180° apart), 4 Fe at 2.60 Å, 4 Mn at 2.61 Å and 4 Al (2 at 2.84 and 2 at 2.92 Å)", "B1": "2 B at 1.75 Å (113° apart), 4 Mn at 2.14 Å, 2 Fe at 2.17 Å and 1 Al at 2.29 Å", "B2": "2 B at 1.75 Å (113° apart), 4 Fe at 2.15 Å, 2 Mn at 2.15 Å and 1 Al at 2.29 Å"}, "lowest_mixture_of_other_formulas": [{"formula": "Mn2AlB2", "space_group": "Cmmm", "share_of_atoms": 0.5, "formation_energy_eV_per_atom": -0.398, "structure_is_from": "the Materials Project"}, {"formula": "Fe2AlB2", "space_group": "Pbam", "share_of_atoms": 0.5, "formation_energy_eV_per_atom": -0.319, "structure_is_from": "our own calculations"}], "energy_above_that_mixture_meV_per_atom": 3}, "structure": {"cell": {"a": 2.837, "b": 2.922, "c": 11.085}, "sites": [["Mn", "2a", 0, 0, 0], ["Fe", "2a", 0, 0, 0.2928], ["Al", "2b", 0.5, 0, 0.6475], ["B", "2b", 0.5, 0, 0.441], ["B", "2b", 0.5, 0, 0.8537]], "relaxed_in": "r²SCAN", "before_relaxation": {"source": "a calculated one from the Open Quantum Materials Database", "space_group": "Amm2", "cell": {"a": 2.839, "b": 2.902, "c": 11.073}, "sites": [["Mn", "2a", 0, 0, 0], ["Fe", "2a", 0, 0, 0.2943], ["Al", "2b", 0.5, 0, 0.648], ["B", "2b", 0.5, 0, 0.4411], ["B", "2b", 0.5, 0, 0.8525]]}}, "notes_on_the_results": {"notes": ["The formation energy is relative to antiferromagnetic δ-Mn (lower in r²SCAN than its usual form), ferromagnetic bcc Fe, fcc Al and α-rhombohedral B.", "It has no gap, as the valence and conduction bands overlap, by at least 0.45 eV."]}, "run_times": {"relaxation_and_ground_state": ["The learned potential PET-OMat, first guess at the structure, which DFT may not use (5 atoms): 8 s on 4 vCPUs (AMD EPYC).", "r²SCAN single point, 29 runs: from 8 s (5 atoms, 1,008 k-points, light settings) to 40 s (5 atoms, 1,944 k-points, spin-polarised) on 4 vCPUs (AMD EPYC), summing to 8.1 min.", "r²SCAN single point, 9 runs (10 atoms, spin-polarised): from 7 s (560 k-points, light settings) to 13 s (594 k-points, light settings) on 16 vCPUs (AMD EPYC), summing to 89 s.", "r²SCAN relaxation, 7 runs (spin-polarised): from 10 s (5 atoms, 800 k-points, 6 steps) to 44 s (5 atoms, 792 k-points, 10 steps) on 16 vCPUs, summing to 2.1 min.", "r²SCAN single point with band energies, 5 runs (10 atoms, 1,120 k-points, spin-polarised): from 13 s (bands at 38 k-points) to 73 s (bands at 664 k-points) on 16 vCPUs, summing to 2.4 min.", "Together these used 2.2 vCPU-hours."]}}